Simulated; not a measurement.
{"formula": "Cu2SiS3", "space_group": "Cc", "property": "surface energy and band edges", "of": {"face": "(1 1 0)", "terminations": ["half a plane of Cu, with S at 0.30 Å and Cu at 0.90 Å beneath it as cut", "half a plane of Cu, with S at 0.71 Å and Cu at 0.87 Å beneath it as cut"]}, "method": {"name": "r²SCAN on a slab", "program": "dft"}, "notes": ["The cut leaves half of one plane on each side, and a face that ends in a whole plane can have very different values.", "The cut breaks 12.5 Cu–S (2.26 to 2.33 Å) bonds per nm², for the two new faces together.", "The slab's two sides differ, so its energy and stress are their means, and any pair of numbers is in the order of the terminations.", "The slab is bare and stoichiometric. A learned potential (PET-OMat) chose its cut.", "The remaining notes are on the crystal's structure and ground state.", "A crystal with this formula and space group has been made, but this one began from another, predicted structure, and needn't have the same arrangement of atoms.", "r²SCAN puts Cu's and Ag's filled d levels too high, so such a compound's gap is typically 0.6 to 1.1 eV too narrow, and can close."], "caution": "Some of these results are doubtful; see the notes after them.", "structure": {"cell": {"a": 10.975, "b": 6.319, "c": 7.01, "beta": 120.54}, "sites": [["Cu", "4a", 0, 0.0807, 0], ["Cu", "4a", 0.1671, 0.4139, 0.5263], ["Si", "4a", 0.3163, 0.0831, 0.9914], ["S", "4a", 0.1274, 0.0865, 0.3744], ["S", "4a", 0.2924, 0.4044, 0.9005], ["S", "4a", 0.4456, 0.0746, 0.3682]], "relaxed_in": "r²SCAN", "starting_structure": "a calculated one from the Alexandria database", "slab": {"atoms": 72, "thickness_A": 15.8, "surface_cell": {"a": 7.01, "b": 11.46, "gamma": 97.2}}}, "values": {"mean_surface_energy_J_per_m2": null, "ionisation_energy_eV": null, "electron_affinity_eV": null}, "ground_state": {"method": "r²SCAN", "program": "dft", "energy_above_hull_meV_per_atom": 22, "magnetic_order": "none"}, "notes_on_the_results": {"notes": ["As cut, the slab has an electric field inside, from a polar cut or from charge that passes between its sides, and it wasn't relaxed. Another termination of this face needn't have one. Such a field tilts a slab's levels, and makes its energy depend on its thickness. So its figures are unreliable, and none is given as a value.", "The remaining notes are on the crystal's structure and ground state.", "Another structure of this formula, one from the Materials Project in space group Cc too but with its atoms arranged differently, lies 16 meV per atom below the crystal."], "on_the_method": {"known_error": "None applies, since it gives no value."}}, "run_times": {"this_property": ["The learned potential PET-OMat, first guess at the structure, which DFT may not use (12 atoms): 10 s on 4 vCPUs (AMD EPYC).", "The learned potential PET-OMat, screening and relaxations of candidate slabs, 6 runs (at most 128 atoms): from 64 s (1 face) to 5.9 min (15 faces) on 16 vCPUs, summing to 15 min.", "r²SCAN single point, 25 runs: from 27 s (48 atoms, 6 k-points, cell with vacuum) to 7.8 min (60 atoms, 54 k-points, cell with vacuum) on 16 vCPUs, summing to 44 min.", "r²SCAN single point, 6 runs (12 atoms): from 23 s (140 k-points) to 40 s (180 k-points) on 4 vCPUs, summing to 3.4 min.", "r²SCAN relaxation in a fixed cell, 2 runs (8 k-points, cell with vacuum): 1.9 min (72 atoms, 5 steps) and 2.2 min (48 atoms, 12 steps) on 16 vCPUs.", "r²SCAN single point with band energies (72 atoms, 15 k-points, bands at 17 k-points, cell with vacuum): 3.9 min on 16 vCPUs (Intel Xeon).", "r²SCAN single point with band energies, 2 runs (12 atoms, bands at 1 k-point): 16 s (75 k-points) and 19 s (100 k-points) on 4 vCPUs (Intel Xeon).", "HSE06 single point with band energies (12 atoms, 75 k-points, bands at 2 k-points): 45 s on 16 vCPUs (Intel Xeon).", "HSE06 single point (48 atoms, 6 k-points, cell with vacuum): 3.2 min on 16 vCPUs (Intel Xeon).", "Together these used 19 vCPU-hours.", "These runs were for 9 cuts of its faces together."]}}